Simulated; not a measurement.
{"formula": "Ni3Cu4Au2", "space_group": "C2/m", "property": "relaxed structure and formation energy", "method": {"name": "r²SCAN", "program": "our DFT code", "known_error": "On magnetic metals in our tests, it missed measured formation enthalpies by 0.08 eV per atom and volumes by 2% on average. Its competing phases and elements may have used any of our builds. Put on one zero, their energies agreed within 0.13 meV per atom in nine of ten, but about one magnetic run in fifty ended in another state."}, "notes": ["A learned potential took the relaxation's first steps, and DFT finished it. No distortion of lower symmetry was looked for, except any that an order of spins or orbitals brings, so the crystal may be unstable against one.", "The values with spin–orbit coupling rest on a further run, with no atom moved and the spins started along c. All the others leave it out. In our tests on six compounds, our DFT code and VASP differed by 0.01 eV per atom on average in the coupling's effect on the formation energy.", "The hull is built from a list of measured and predicted phases of these elements, in the same method. Most of those were relaxed by a learned potential and then loosely by DFT, which in a few left the potential's cell as it was.", "In our tests the cohesive energies of 22 transition metals missed by 0.4 eV per atom on average, and a compound carries its elements' errors in proportion.", "The states at the Fermi level are averaged over about 0.1 eV.", "A label such as Ni1 counts that element's sites, in the structure's order.", "The formation energy is relative to ferromagnetic fcc Ni, fcc Cu and fcc Au.", "Our list of phases has no other structure of this formula, so none was compared."], "caution": "Some of these results are doubtful; see the notes after them.", "values": {"formation_energy_eV_per_atom": 0.042, "energy_above_hull_meV_per_atom": 73, "cohesive_energy_eV_per_atom": 4.0, "band_gap_eV": 0.0, "states_at_fermi_level_per_eV_per_atom": 0.53, "unenhanced_sommerfeld_coefficient_mJ_per_K2_per_mol_of_atoms": 1.26, "density_g_per_cm3": 12.21, "volume_Å3_per_atom": 12.46, "magnetic_order": "ferromagnetic", "kind_of_order_is_decided_in_this_method": false, "net_moment_μB_per_formula_unit": 0.66, "formation_energy_with_spin_orbit_eV_per_atom": 0.027, "band_gap_with_spin_orbit_eV": 0.0, "states_at_fermi_level_with_spin_orbit_per_eV_per_atom": 0.55, "dimensions_of_bonding": 3, "is_polar": false, "nearest_neighbours_Å": {"Ni–Ni": 2.49, "Cu–Cu": 2.5, "Ni–Cu": 2.52, "Ni–Au": 2.58}, "neighbours": {"Ni1": "8 Cu (4 at 2.59, 2 at 2.61 and 2 at 2.68 Å) and 4 Au at 2.62 Å [cuboctahedron]", "Ni2": "3 Ni (1 at 2.49 and 2 at 2.62 Å), 6 Cu at 2.52 to 2.65 Å and 3 Au (1 at 2.58 and 2 at 2.63 Å) [cuboctahedron]", "Cu1": "3 Cu (1 at 2.50 and 2 at 2.64 Å), 6 Ni at 2.52 to 2.68 Å and 3 Au (1 at 2.61 and 2 at 2.62 Å) [cuboctahedron]", "Cu2": "4 Ni (2 at 2.59, 1 at 2.61 and 1 at 2.65 Å), 4 Au (3 at 2.60 and 1 at 2.62 Å) and 4 Cu (2 at 2.61 and 2 at 2.64 Å) [cuboctahedron]", "Au": "5 Ni (1 at 2.58, 2 at 2.62 and 2 at 2.63 Å) and 7 Cu (3 at 2.60, 1 at 2.61 and 3 at 2.62 Å) [cuboctahedron]"}, "shortest_distances_of_other_pairs_Å": {"Au–Au": 3.67}, "lowest_mixture_of_other_formulas": [{"formula": "Cu3Au", "space_group": "Pm-3m", "share_of_atoms": 0.444, "formation_energy_eV_per_atom": -0.041, "structure_is_from": "the Materials Project"}, {"formula": "Ni", "share_of_atoms": 0.333}, {"formula": "CuAu", "space_group": "P4/mmm", "share_of_atoms": 0.222, "formation_energy_eV_per_atom": -0.055, "structure_is_from": "the Materials Project"}], "energy_above_that_mixture_meV_per_atom": 73}, "structure": {"cell": {"a": 8.198, "b": 3.669, "c": 7.848, "beta": 108.24}, "sites": [["Ni", "2a", 0, 0, 0], ["Ni", "4i", 0.3399, 0, 0.4499], ["Cu", "4i", 0.0035, 0, 0.3421], ["Cu", "4i", 0.335, 0, 0.1112], ["Au", "4i", 0.331, 0, 0.7758]], "relaxed_in": "r²SCAN", "before_relaxation": {"source": "a calculated one from the Alexandria database", "space_group": "C2/m", "cell": {"a": 8.284, "b": 3.74, "c": 7.919, "beta": 108.25}, "sites": [["Ni", "2a", 0, 0, 0], ["Ni", "4i", 0.3402, 0, 0.448], ["Cu", "4i", 0.0047, 0, 0.3424], ["Cu", "4i", 0.3347, 0, 0.1112], ["Au", "4i", 0.3307, 0, 0.775]]}}, "notes_on_the_results": {"notes": ["The magnetic order is undecided, since the lowest states are too close to rank with confidence. DFT often gives a metal weak moments that the real one lacks, so this one's may not be real."]}, "run_times": {"relaxation_and_ground_state": ["The learned potential PET-OMat, first guess at the structure, which DFT may not use (9 atoms): 8 s on 4 vCPUs (AMD EPYC).", "Our DFT code, r²SCAN single point, 4 runs (9 atoms): from 19 s (288 k-points, light settings) to 53 s (288 k-points, spin-polarised, light settings) on 4 vCPUs (Intel Xeon), summing to 2.3 min.", "Our DFT code, r²SCAN single point, 9 runs: from 8 s (9 atoms, 300 k-points, spin-polarised, light settings) to 3.5 min (18 atoms, 400 k-points, spin-polarised) on 16 vCPUs (Intel Xeon), summing to 8.2 min.", "Our DFT code, r²SCAN relaxation, 4 runs: from 27 s (9 atoms, 320 k-points, spin-polarised, 5 steps) to 3.6 min (18 atoms, 400 k-points, spin-polarised, 4 steps) on 16 vCPUs (Intel Xeon), summing to 5.2 min.", "Our DFT code, r²SCAN single point, 5 runs (18 atoms, spin-polarised, light settings): from 89 s (150 k-points) to 4.7 min (160 k-points) on 16 vCPUs (Intel Xeon), summing to 18 min.", "Our DFT code, r²SCAN single point with band energies, 2 runs (9 atoms, 800 k-points, bands at 273 k-points, spin-polarised): 55 to 85 s each on 16 vCPUs (Intel Xeon).", "Our DFT code, r²SCAN single point with density of states (9 atoms, 192 k-points, 1,536-point k-mesh for the density of states, spin-polarised): 23 s on 16 vCPUs (Intel Xeon).", "Our DFT code, r²SCAN+SOC single point with density of states (9 atoms, 192 k-points, 1,536-point k-mesh for the density of states): 2.2 min on 16 vCPUs (Intel Xeon).", "Together these used 9.9 vCPU-hours."]}}